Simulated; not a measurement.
{"formula": "AuGa2", "space_group": "Fm-3m", "property": "a first look at the mean thermal expansion and, from orthorhombic up, each axis's", "method": {"name": "quasi-harmonic phonons in a learned potential, starting from the crystal as relaxed in r²SCAN", "program": "the learned potential PET-OMat", "settings": {"potential": "PET-OMat"}, "run_in": "PET-OMat", "by_quantity": ["Grüneisen parameter, linear thermal expansion: PET-OMat, quasi-harmonic to first order, on a structure that the potential relaxed and DFT didn't, at 300 K", "heat capacity: PET-OMat, quasi-harmonic to first order, at constant pressure, on a structure that the potential relaxed and DFT didn't, at 300 K"], "in_general": "The potential, not DFT, relaxes the crystal, whose phonons are calculated with it pulled and pushed. Grüneisen's relation gives the expansion, at the volume of 0 K. A potential's phonons can change erratically with strain. Which axis expands most is often wrong. The potential gives the forces and stresses. Our own scripts relax the crystal and take its compliance and force constants by finite differences, phonopy interpolates those, and the scripts sum over the modes.", "caveats": ["This first-order formula was chosen here over the full quasi-harmonic one because it matched measured expansions better, and this crystal may have been among those compared."]}, "notes": ["Thermal expansion, quasi-harmonic to first order, in the learned potential PET-OMat, which learned PBE. The potential itself relaxed the crystal, to 19.82 Å³ per atom, and every value here is for that structure, which DFT didn't relax. The phonons are on a dense mesh, with the crystal pulled and pushed a little. It leaves out electrons, spins, defects, melting and other changes of phase, and any anharmonicity beyond the modes' shift with strain."], "caution": "Some of these results are doubtful; see the notes after them.", "structure": {"cell": {"a": 6.099}, "sites": [["Au", "4a", 0, 0, 0], ["Ga", "8c", 0.25, 0.25, 0.25]], "relaxed_in": "r²SCAN", "starting_structure": "a measured one from the Crystallography Open Database"}, "values": {"mean_linear_thermal_expansion_at_300_K_by_a_learned_potential_in_10⁻⁶/K": 28.0, "mean_linear_thermal_expansion_from_300_to_1000_K_by_a_learned_potential_in_10⁻⁶/K": null, "mean_Grüneisen_parameter_at_300_K_by_a_learned_potential": 2.91, "thermal_pressure_coefficient_at_300_K_by_a_learned_potential_in_MPa/K": 5.88, "Reuss_bulk_modulus_at_300_K_by_a_learned_potential_in_GPa": null, "heat_capacity_at_constant_pressure_at_300_K_by_a_learned_potential_in_J/(K·mol_of_atoms)": 26.1, "thermal_expansion_along_a_at_300_K_by_a_learned_potential_in_10⁻⁶/K": 28.0, "thermal_expansion_along_b_at_300_K_by_a_learned_potential_in_10⁻⁶/K": 28.0, "thermal_expansion_along_c_at_300_K_by_a_learned_potential_in_10⁻⁶/K": 28.0}, "notes_on_the_results": {"notes": ["At 300 K the mean linear coefficient is 28.0 × 10⁻⁶/K. The mean coefficient is 23.4 at 100 K, 27.1 at 200 K, 28.3 at 400 K and 28.4 at 500 K. By 700 K its mean length has changed by over 1.7%, beyond which this first-order theory isn't trusted. At face value, and if the crystal stays solid, it gives an average of 28.4 from 300 to 1000 K, which isn't counted as a result. The modes and the stiffness are kept as at 0 K, so a real crystal's coefficient usually rises further when hot.", "At 300 K the coefficient is the mean Grüneisen parameter, 2.91, times the heat capacity, 2.02 J/(K cm³), over three times the bulk modulus, 70.1 GPa by Reuss's bound, all at the volume that zero-point motion gives at 0 K. The first two multiply to the thermal pressure coefficient, by which the pressure rises at fixed volume: 5.88 MPa/K.", "The lowest third of the modes, at 56 cm⁻¹ on average and with 73% of their kinetic energy on Au, have a Grüneisen parameter of 3.16, and add 10.3 × 10⁻⁶/K to the mean coefficient. For the middle third (116 cm⁻¹, 93% on Ga) those are 3.00 and 9.6, and for the highest (155 cm⁻¹, 80% on Ga) 2.55 and 8.0.", "Zero-point motion changes the static crystal's volume by +0.65%, and warming to 300 K by a further +2.02%. The bulk modulus, 69.0 GPa in the static crystal, rises with that, where a crystal's usually falls. So the 73.4 GPa that it comes to when warm isn't counted as a result, and the coefficients, which are divided by it, are less sure. The heat capacity at 300 K is 24.3 J/(K·mol of atoms) at constant volume, and 26.1 at constant pressure."]}, "run_times": {"this_calculation": ["The learned potential PET-OMat, relaxation (3 atoms): 12 s on 4 vCPUs (AMD EPYC).", "The learned potential PET-OMat, relaxation, and quasi-harmonic phonons in supercells (3-atom unit cell): 35 s on 4 vCPUs (AMD EPYC).", "Together these used 3.1 vCPU-minutes."]}}